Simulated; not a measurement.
{"material": "amorphous Al₃₅Hf₃₃Ti₃₂ oxide", "family": "amorphous high-κ oxides", "design": {"base": "Al", "second": "Ti", "second_percent": 32, "third": "Hf", "third_percent": 33, "fourth": null, "fourth_percent": 0, "nitrogen": 0}, "nominal_atomic_percent": {"Al": 12.39, "Hf": 11.68, "O": 64.6, "Ti": 11.33}, "method": "One cell of this glass, which learned potentials quenched from the melt and DFT then relaxed. One cell's values scatter about the glass's. Springs kept the hot anions from pairing. So fast a quench leaves more disorder than a real glass has, and the composition may really crystallise or unmix. VASP then calculated the cells in r²SCAN+rVV10 at one k-point, without spin. A cell counts as relaxed if no force is over 0.15 eV/Å. A learned potential proposes how the ions follow a strain or a field, and directions in which it slides are pinned. That can leave one cell's modulus a fifth too high. The moduli are Voigt's averages, an upper bound. Neighbours are counted within 1.32 times the cation's usual distance to its three nearest anions, and their means are over the cations. The mean bond length averages each kind of bond's median. The formation energy is from the elements' crystals and molecules, whose runs had their own cutoff and k-meshes, with no correction. The electrons' responses are plain r²SCAN's. The spectrum is of independent electrons on a finer mesh, with the empty bands raised by HSE06's shift. Tauc's line is fitted where α is 30,000 to 200,000 per cm, and no gap is given where it ends well below the cells' lowest transitions. The index is at 633 nm, from ε∞ in a finite field, with that spectrum's dispersion.", "check_against_measurements": {"summary": "Against measurements on dense films and bulk glasses of oxides and oxynitrides, this method's mean error, and its root-mean-square error in a change, were: density 1% low and 5% (45 cases); Young's modulus 18% low and 21% (29 cases); index 1% high and 3% (34 cases); dielectric constant κ 3% low and 37% (76 cases); Tauc gap 13% low and 23% (31 cases, and 1 with no value). Over amorphous materials of all sorts, they were 1% high and 2% for 50 bond lengths, and 1% high and 13% for 53 coordination numbers. No formation energy or thermal conductivity was compared.", "properties": {"density": {"bar": "met", "least_change_taken_as_resolved": "12%"}, "Young's modulus": {"bar": "missed, with an error in a change of 21% (23% among films), against a bar of 11% and 64% for predicting no change", "least_change_taken_as_resolved": "26%"}, "refractive index": {"bar": "missed, with an error in a change of 4.1% among films, against a bar of 3.5% and 19% for predicting no change", "least_change_taken_as_resolved": "7%"}, "dielectric constant κ": {"bar": "missed, with an error in a change of 37% (45% among films), against a bar of 15% and 90% for predicting no change", "least_change_taken_as_resolved": "57%"}, "Tauc gap": {"bar": "missed, with an error in a change of 23%, against a bar of 9% and 39% for predicting no change", "least_change_taken_as_resolved": "26%"}, "mean bond length": {"bar": "missed, with an error in a change of 2.7% among films, against a bar of 2% and 22% for predicting no change", "least_change_taken_as_resolved": "4%"}, "mean coordination number": {"bar": "missed, with an error in a change of 13% (15% among films), against a bar of 10% and 69% for predicting no change", "least_change_taken_as_resolved": "17%"}}}, "atoms_in_the_cell": {"Al": 12, "Hf": 11, "O": 62, "Ti": 11}, "density_g_per_cm3": 5.61, "youngs_modulus_gpa": 136.367, "mean_coordination": 5.382, "mean_bond_length_angstrom": 1.964, "formation_energy_ev_per_atom": -3.406, "static_dielectric_constant": 17.866, "refractive_index": 2.047, "tauc_gap_ev": 4.243, "bulk_modulus_gpa": 128.709, "shear_modulus_gpa": 51.521, "electronic_dielectric_constant": 4.035, "hse06_gap_between_levels_at_gamma_ev": 4.136, "failures": [], "structure_from_the_learned_potential": {"cubic_cell_side_angstrom": 10.421, "positions_angstrom": {"Al": [[0.81, 2.574, 2.941], [6.717, 6.393, 4.574], [0.053, 6.264, 8.991], [9.207, 1.847, 5.303], [3.124, 6.518, 2.487], [9.042, 1.296, 8.245], [6.7, 3.498, 8.78], [6.386, 7.618, 2.018], [8.012, 9.421, 0.034], [3.805, 3.328, 3.543], [2.106, 6.91, 5.545], [0.215, 5.181, 1.465]], "Hf": [[6.074, 0.576, 8.909], [1.361, 0.622, 6.237], [8.971, 8.519, 7.519], [6.23, 2.162, 5.965], [4.354, 9.149, 0.461], [6.345, 1.262, 2.213], [0.906, 8.509, 0.898], [3.658, 9.318, 3.653], [4.56, 4.899, 6.486], [7.064, 9.63, 4.827], [5.669, 4.57, 1.597]], "O": [[7.437, 2.013, 8.116], [4.8, 10.309, 2.193], [0.727, 3.519, 1.46], [2.615, 0.127, 7.826], [9.678, 5.664, 0.024], [9.012, 8.567, 5.294], [8.038, 3.335, 5.482], [2.898, 7.389, 4.056], [0.039, 4.256, 6.661], [3.545, 4.091, 8.141], [2.483, 10.282, 4.823], [8.319, 4.47, 8.447], [7.049, 0.711, 0.336], [5.201, 9.05, 4.821], [5.226, 2.491, 9.279], [2.215, 7.917, 6.967], [1.498, 5.309, 8.803], [9.481, 9.491, 1.012], [9.468, 5.486, 2.821], [10.051, 1.713, 6.864], [0.052, 8.432, 2.958], [1.542, 6.437, 1.528], [7.033, 6.247, 1.176], [6.513, 5.09, 3.445], [0.263, 9.617, 7.355], [6.465, 8.816, 0.808], [6.63, 6.363, 8.494], [7.847, 0.765, 5.88], [4.931, 2.759, 2.212], [4.176, 6.506, 7.861], [3.013, 7.864, 9.787], [0.494, 7.904, 9.368], [2.28, 2.624, 3.786], [10.289, 0.531, 4.594], [5.07, 1.101, 7.174], [2.282, 2.38, 6.888], [7.069, 8.602, 6.736], [1.365, 10.172, 10.158], [4.722, 3.404, 5.081], [0.507, 1.012, 2.072], [3.826, 4.956, 2.831], [2.632, 9.021, 1.784], [4.198, 0.414, 9.857], [7.204, 7.771, 3.569], [8.299, 5.868, 5.154], [4.254, 5.374, 0.247], [5.555, 6.51, 5.823], [8.307, 7.808, 9.563], [2.257, 2.34, 9.732], [6.021, 1.114, 4.239], [9.886, 1.824, 9.664], [0.483, 6.617, 5.04], [2.554, 5.21, 5.958], [8.27, 10.13, 8.711], [7.535, 3.08, 2.368], [9.803, 2.93, 3.926], [9.504, 6.549, 7.531], [5.461, 8.952, 8.86], [7.983, 0.019, 3.063], [6.128, 3.945, 7.156], [4.629, 7.472, 2.071], [6.78, 4.26, 10.346]], "Ti": [[1.774, 4.092, 7.237], [9.797, 10.188, 2.941], [1.868, 8.967, 8.375], [3.281, 5.93, 9.332], [9.567, 7.208, 4.178], [3.55, 1.928, 8.577], [7.79, 5.977, 9.929], [8.796, 4.832, 6.753], [0.879, 1.505, 0.19], [5.742, 7.608, 7.647], [8.334, 4.144, 3.574]]}}, "structure_relaxed_by_dft": {"cubic_cell_side_angstrom": 10.405, "positions_angstrom": {"Al": [[0.816, 2.564, 2.944], [6.701, 6.372, 4.565], [0.047, 6.257, 8.974], [9.197, 1.848, 5.301], [3.115, 6.512, 2.472], [9.036, 1.296, 8.235], [6.697, 3.494, 8.77], [6.388, 7.608, 2.02], [8.002, 9.414, 0.036], [3.807, 3.324, 3.533], [2.096, 6.887, 5.527], [0.209, 5.174, 1.463]], "Hf": [[6.075, 0.57, 8.885], [1.364, 0.63, 6.223], [8.959, 8.511, 7.51], [6.221, 2.167, 5.952], [4.359, 9.142, 0.464], [6.343, 1.258, 2.216], [0.903, 8.498, 0.894], [3.652, 9.301, 3.642], [4.55, 4.891, 6.479], [7.049, 9.607, 4.831], [5.643, 4.583, 1.584]], "O": [[7.434, 2.014, 8.101], [4.788, 10.3, 2.18], [0.729, 3.514, 1.469], [2.623, 0.116, 7.797], [9.663, 5.658, 0.025], [9.002, 8.552, 5.292], [8.018, 3.323, 5.47], [2.887, 7.372, 4.041], [0.036, 4.256, 6.663], [3.541, 4.095, 8.132], [2.47, 10.242, 4.818], [8.303, 4.476, 8.446], [7.04, 0.71, 0.335], [5.192, 9.01, 4.806], [5.227, 2.482, 9.257], [2.181, 7.892, 6.948], [1.493, 5.317, 8.768], [9.472, 9.483, 1.01], [9.446, 5.48, 2.81], [10.045, 1.726, 6.861], [0.041, 8.409, 2.952], [1.538, 6.424, 1.519], [7.02, 6.237, 1.175], [6.503, 5.07, 3.435], [0.258, 9.616, 7.351], [6.467, 8.807, 0.815], [6.59, 6.354, 8.496], [7.844, 0.761, 5.874], [4.936, 2.759, 2.209], [4.15, 6.519, 7.836], [3.002, 7.863, 9.77], [0.491, 7.891, 9.358], [2.291, 2.596, 3.784], [10.275, 0.533, 4.592], [5.068, 1.086, 7.157], [2.294, 2.376, 6.871], [7.052, 8.601, 6.736], [1.367, 10.159, 10.139], [4.723, 3.405, 5.069], [0.511, 1.007, 2.075], [3.81, 4.948, 2.817], [2.635, 8.988, 1.776], [4.188, 0.418, 9.827], [7.212, 7.751, 3.568], [8.283, 5.853, 5.145], [4.252, 5.401, 0.242], [5.55, 6.497, 5.818], [8.294, 7.801, 9.543], [2.232, 2.346, 9.696], [6.008, 1.096, 4.237], [9.86, 1.817, 9.666], [0.474, 6.59, 5.03], [2.547, 5.195, 5.943], [8.258, 10.119, 8.695], [7.552, 3.048, 2.374], [9.806, 2.933, 3.939], [9.479, 6.541, 7.52], [5.456, 8.932, 8.865], [7.967, 0.014, 3.056], [6.123, 3.947, 7.152], [4.631, 7.458, 2.07], [6.765, 4.248, 10.335]], "Ti": [[1.774, 4.082, 7.232], [9.778, 10.167, 2.943], [1.867, 8.954, 8.355], [3.261, 5.945, 9.314], [9.544, 7.193, 4.169], [3.55, 1.911, 8.565], [7.773, 5.967, 9.914], [8.777, 4.829, 6.746], [0.88, 1.497, 0.192], [5.719, 7.605, 7.635], [8.324, 4.131, 3.569]]}}, "run_times": ["melt and quench on the learned potential PET-MAD-S 1.6 (with VASP's single points, to correct its pressure), 6 runs (96 to 99 atoms): 4,574 to 11,087 s each on 4 vCPUs (AMD EPYC, Intel Xeon).", "r²SCAN+rVV10 relaxation in VASP, 6 runs (96 to 99 atoms): 399 to 2,365 s each on 16 vCPUs (AMD EPYC, Intel Xeon).", "r²SCAN response to a field in VASP, 4 runs (96 to 99 atoms): 947 to 1,832 s each on 16 vCPUs (AMD EPYC).", "r²SCAN+rVV10 force constants in VASP, 4 runs (96 to 99 atoms): 583 to 1,343 s each on 16 vCPUs (AMD EPYC, Intel Xeon).", "r²SCAN+rVV10 elastic constants in VASP, 6 runs (96 to 99 atoms): 980 to 4,953 s each on 16 vCPUs (AMD EPYC, Intel Xeon).", "HSE06 levels in VASP, 4 runs (96 to 99 atoms): 232 to 322 s each on 16 vCPUs (AMD EPYC, Intel Xeon).", "r²SCAN optical spectrum in VASP, 4 runs (96 to 99 atoms): 665 to 987 s each on 16 vCPUs (AMD EPYC, Intel Xeon)."]}